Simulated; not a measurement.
{"formula": "Co2Ni", "space_group": "Immm", "property": "magnetocrystalline anisotropy and orbital moments", "method": {"name": "r²SCAN with spin–orbit coupling, in the projected form, by second variation, summed by tetrahedra", "program": "dft", "known_error": "On 20 ferromagnetic metals in our tests, given their measured structures and orders, it had the measured easy direction for 16 and the anisotropy constant within a factor of two for 10, but another order can reverse its sign. r²SCAN has no unique form for spins that can tilt. On 60 random magnets with small cells, in the DFT code but with smearing, older PAW data and coarser k-meshes, the spin–orbit part in its multicollinear form, which we trust less, differed from the projected form's by a median of 21%, and had the other sign for 6. In the projected form, second variation came within 10% of self-consistent runs for 56 of the 58 of those that had both."}, "notes": ["The anisotropy field is 2K/M, the magnetic hardness is √(K/μ₀M²), and the bound on the energy product is for a coercivity as large as that field.", "The anisotropy is for 0 K, and includes the dipolar energy. We haven't tested the orbital moments against measurements.", "The remaining notes are on the crystal's structure and ground state.", "r²SCAN puts the magnetic metals Cr, Fe and Co too low in energy beside many of their compounds, so one that has been made can seem unstable, most of all where that element is among its competing phases.", "r²SCAN can give a metal moments that are too large, or that the real one lacks, and can choose the wrong order."], "values": {"anisotropy_constant_MJ_per_m3": 1.15, "anisotropy_energy_meV_per_magnetic_atom": 0.076, "easy_axis": "c", "hard_axis": "a", "direction_is_clear_of_the_k_point_error": true, "anisotropy_field_T": 1.8, "magnetic_hardness_parameter": 0.75, "bound_on_the_energy_product_kJ_per_m3": 507, "spin_magnetisation_T": 1.6, "orbital_moments_μB": {"spins along c": {"Co": 0.091, "Ni": 0.041}, "spins along b": {"Co": 0.082, "Ni": 0.047}}}, "structure": {"cell": {"a": 2.42, "b": 3.581, "c": 7.364}, "sites": [["Co", "4i", 0, 0, 0.3335], ["Ni", "2a", 0, 0, 0]], "relaxed_in": "r²SCAN", "starting_structure": "a calculated one from the Alexandria database"}, "ground_state": {"method": "r²SCAN", "program": "dft", "energy_above_hull_meV_per_atom": 40, "magnetic_order": "ferromagnetic"}, "notes_on_the_results": {"notes": ["Spin–orbit coupling is added to the collinear state by second variation. In r²SCAN the spin moments within atomic spheres are Co 1.97, Ni 0.75 μB. The magnetic atoms are taken to be those of Co and Ni.", "The easiest direction is c. Spins along b cost 0.076 meV per magnetic atom more, and along a, the hardest, 0.177. The barrier between the first two is K = 1.15 MJ/m³, to within about 0.07 from the k-points and how they are summed.", "In meV per magnetic atom, the energy along b less that along c is made of +0.081 from spin–orbit coupling in second variation with smearing, −0.004 from removing the smearing and +0.000 from the dipolar fields between the atoms (without a sample's shape). Half the change in each element's spin–orbit energy is Co +0.145, Ni −0.064. That splits what two elements cause together equally between them, and would add up to the first part if second order were exact.", "Orbital moments are means over a site's atoms, projected on orthogonalised (Löwdin) atomic orbitals, in second variation, and positive where parallel to the atom's spin.", "The dipolar part is summed over the spin density of the run without spin–orbit coupling. It leaves out each atom's field on itself, taking an atom to be all the points that lie nearest to it.", "In its projected form, r²SCAN sees the spin density only along the direction that is being tested, so a tilt of the spins away from that direction has no exchange field.", "The finest k-mesh has 9,000 points. The directions' energies are summed on it by tetrahedra, which have no smearing but converge more slowly with the k-mesh. The density, the spin and orbital moments and the elements' shares have a Gaussian smearing of 0.1 eV. The PAW data and the cutoff, of 561 eV, are the defaults of the DFT code.", "The remaining notes are on the crystal's structure and ground state.", "Another structure of this formula, one from Alexandria in space group Cmcm, lies 25 meV per atom below the crystal."]}, "run_times": {"this_property": ["r²SCAN single point (3 atoms, 1,125 k-points, spin-polarised): 23 s on 4 vCPUs (Intel Xeon).", "NumPy and SciPy, dipolar sum over the spin density: 2 s on 4 vCPUs (Intel Xeon).", "r²SCAN single point with force-theorem magnetic anisotropy, continued from the converged state (3 atoms, 1,125 k-points, 9,000-point k-mesh for the non-self-consistent bands, spin-polarised): 2.7 min on 4 vCPUs (Intel Xeon).", "Together these used 12 vCPU-minutes."]}}